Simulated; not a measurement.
{"molecule": "RuCpH(CO)", "what": "The cross section and rate for the ionisation of carbonyl(cyclopentadienyl)hydridoruthenium by electrons, with its polarisability, in the gas", "formula": "C6H6ORu", "ligands": {"Cp": "cyclopentadienyl", "CO": "carbonyl"}, "about": "Each species is calculated as one molecule in vacuum, in its lowest form found. Molecules are chosen to fill series, and some have never been made.", "series": ["The ions of MCpH(CO), in the gas", "The ions of RuCp(CO)X, in the gas", "The ions of RuCpH(CO)ₙ, in the gas"], "method": {"structure": "The lowest form found of the neutral, a singlet, from starts that the learned potential OrbMol-v2 proposed. It was relaxed in ωB97X-D3(BJ), in PySCF.", "cross_section": "The binary-encounter-Bethe (BEB) model of Kim and Rudd (Phys. Rev. A 50, 3954), a formula with no fitted constant, on the binding and kinetic energies of Hartree–Fock orbitals from PySCF 2.15.1. Those are in def2-TZVP. The level with the largest share (70%) of the orbital that ωB97X-D3(BJ)'s ion lacks is moved to ωB97M-V's vertical ionisation energy, as is any that lies above that, and the others keep Hartree–Fock's energies, which are often too deep. The rates depend strongly on those levels, so they're rougher than the peak. It's the total over all the ions that a collision gives, but leaves out excitation followed by autoionisation. Orbitals of like energies are listed together. Atoms beyond Ne have that basis uncontracted, and SBKJC core potentials, after Huo and Kim (Chem. Phys. Lett. 319, 576). Ionisation from those cores is left out.", "on_G₀W₀'s_levels": "The same sum, on ωB97X-D3(BJ)'s orbitals in that basis, with their binding energies from PySCF's G₀W₀ (density-fitted, by analytic continuation), and with no level moved. Each estimates a band of the photoelectron spectrum, without spin–orbit coupling, though beyond about 20 eV a real band often breaks up into satellites. Levels that DFT puts deeper than 40 eV only keep DFT's energies, and are marked so. A level's make-up is Löwdin's, in the free atoms' orbitals.", "dipole_and_polarisability": "ωB97M-V without its VV10 term, in PySCF, with all electrons in x2c-TZVPPall and diffuse functions. The polarisability is the electronic part alone, from the dipole in small static fields."}, "checks_against_measurements": ["On 1 measured peak cross section of a transition metal's compound, BEB on Hartree–Fock's levels is off by 0.30 Å² (2.0%), but that is too few to judge. BEB on G₀W₀'s levels is off by 9.7%.", "The rates, and the cross sections away from the peak, aren't checked.", "On 23 measured first photoelectron bands of transition metals' compounds (mostly closed shells), G₀W₀ is off by a mean of 0.25 eV (2.6%) and at most 0.7 eV, which passes the limit of 5% that was set beforehand. Their deeper levels aren't checked.", "On 16 measured polarisabilities (of hydrides, halides, three metallocenes and OsO4), ωB97M-V is off by a mean of 0.31 Å³ (3.6%), which passes the limit of 6% that was set beforehand, as do its trends. It had no case like this one, so this counts as unchecked."], "vertical_ionisation_energy_eV": {"ωB97M-V": 7.68, "PBE0-D3(BJ)": 7.62, "r²SCAN-D4": 7.61, "B2GP-PLYP-D3(BJ)": 7.77, "CCSD(T)": 7.72}, "Hartree–Fock_orbitals_[binding_eV,kinetic_eV,electrons]": [[8.6, 37.6, 2, "moved to the ionisation energy"], [9.8, 45.7, 2], [10.9, 58.9, 2], [11.0, 52.1, 4], [11.6, 36.7, 2], [14.6, 32.3, 2], [14.9, 36.3, 4], [15.7, 34.1, 4], [16.9, 51.9, 4], [17.5, 50.0, 2], [19.9, 27.0, 2], [20.7, 36.2, 4], [21.5, 67.3, 2], [26.8, 41.5, 4], [32.3, 38.9, 2], [40.4, 77.1, 2], [60.0, 59.6, 6], [87.3, 37.2, 2], [306.8, 436.0, 12], [561.5, 794.4, 2]], "BEB_cross_section_Å²": {"8 eV": 0.0696, "10 eV": 0.55, "12 eV": 1.46, "15 eV": 3.27, "20 eV": 6.86, "30 eV": 12.6, "50 eV": 17.5, "70 eV": 18.7, "100 eV": 18.4, "200 eV": 15.0, "500 eV": 8.98, "1000 eV": 5.49}, "its_peak": {"eV": 78, "Å²": 18.8}, "BEB_rate_coefficient_for_Maxwellian_electrons_m³_per_s": {"kT = 2 eV": {"value": 8e-16, "with_the_methods'_highest_and_lowest_ionisation_energies": [7.7e-16, 8.3e-16]}, "kT = 3 eV": {"value": 5e-15, "with_the_methods'_highest_and_lowest_ionisation_energies": [4.9e-15, 5.1e-15]}, "kT = 5 eV": {"value": 2.7e-14, "with_the_methods'_highest_and_lowest_ionisation_energies": [2.7e-14, 2.8e-14]}, "kT = 10 eV": {"value": 1.3e-13, "with_the_methods'_highest_and_lowest_ionisation_energies": [1.3e-13, 1.3e-13]}}, "on_G₀W₀'s_levels": {"G₀W₀_levels_[binding_eV,kinetic_eV,electrons,make-up]": [[7.7, 47.8, 2, "47% Ru 4d, 37% C 2p"], [8.4, 58.8, 2, "76% Ru 4d"], [8.7, 61.5, 2, "79% Ru 4d"], [9.7, 41.3, 2, "39% C 2p, 37% Ru 4d"], [10.3, 40.3, 2, "68% C 2p, 25% Ru 4d"], [10.9, 39.3, 2, "38% Ru 4d, 28% H 1s"], [13.6, 37.1, 6, "75% C 2p"], [14.4, 34.2, 4, "68% C 2p, 22% H 1s"], [15.0, 51.8, 4, "62% O 2p, 32% C 2p"], [15.1, 50.7, 2, "31% C 2p, 26% O 2p"], [18.0, 27.5, 2, "53% C 2p, 28% H 1s"], [18.2, 63.9, 2, "40% O 2p, 24% C 2s"], [18.5, 38.0, 4, "46% C 2p, 25% C 2s"], [23.1, 42.4, 4, "55% C 2s, 29% C 2p"], [27.4, 39.6, 2, "61% C 2s, 24% C 2p"], [33.8, 78.2, 2, "58% O 2s"], [52.9, 60.0, 6, "98% Ru 4p", "DFT's"], [76.4, 37.4, 2, "94% Ru 4s", "DFT's"], [280.8, 435.5, 12, "99% C 1s", "DFT's"], [524.4, 793.7, 2, "100% O 1s", "DFT's"]], "BEB_cross_section_Å²": {"8 eV": 0.0543, "10 eV": 0.832, "12 eV": 2.23, "15 eV": 4.56, "20 eV": 9.13, "30 eV": 15.6, "50 eV": 20.9, "70 eV": 22.0, "100 eV": 21.5, "200 eV": 17.3, "500 eV": 10.3, "1000 eV": 6.25}, "its_peak": {"eV": 74, "Å²": 22.1}, "BEB_rate_coefficient_for_Maxwellian_electrons_m³_per_s": {"kT = 2 eV": 1.1e-15, "kT = 3 eV": 6.9e-15, "kT = 5 eV": 3.7e-14, "kT = 10 eV": 1.7e-13}, "agreement": "Its first level, at 7.70 eV, is within 1% of ωB97M-V's vertical ionisation energy. Its peak is 18% above that on Hartree–Fock's levels, and its rate at kT = 3 eV is 38% above theirs."}, "in_ωB97M-V": {"dipole_moment_D": 2.81, "mean_polarisability_Å³": 15.3}, "atoms_in_ωB97X-D3(BJ)_Å": "Ru 0.000 0.000 0.000; C 1.592 1.346 -0.774; C 0.336 2.010 -0.550; C 0.068 1.959 0.869; C 1.131 1.259 1.513; C 2.036 0.858 0.482; H 2.099 1.225 -1.729; H -0.265 2.528 -1.295; H -0.794 2.408 1.362; H 1.240 1.074 2.580; H 2.929 0.249 0.636; H -0.474 -0.457 -1.463; C -1.760 -0.324 0.521; O -2.854 -0.430 0.858", "run_times": ["ωB97X-D3(BJ) relaxations of a neutral species, with its vibrations, and its single points in four functionals and with spin–orbit coupling, and its ions at that structure, its Hartree–Fock orbitals and its dipole in small fields, in PySCF (14 atoms): 950 s on 8 vCPUs (AMD EPYC).", "ωB97X-D3(BJ) single points of a neutral and its cation, with the neutral's Hartree–Fock orbitals and G0W0 levels, in PySCF (14 atoms): 85 s on 8 vCPUs (Intel Xeon)."]}